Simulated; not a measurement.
{"material": "amorphous BaTiO₃ on 4H-SiC", "family": "amorphous insulators on GaN and silicon carbide", "design": {"channel": "4H-SiC", "host": "Ba", "guest": "Ti", "share": 0.5, "nitrogen": 0}, "what": "band alignment of amorphous BaTiO₃ on 4H-SiC(0001)", "method": "The line-up is the mean of 10 stacks in r²SCAN, and the insulator's edges are the median of 6 vibrating cells in dielectric-dependent PBE0. All were quenched with the learned potential PET-MAD. The channel's edges are HSE06's, with spin–orbit coupling. The code is our DFT code, but for the channel's lattice and spin–orbit shift and the permittivity, which are VASP's. The interfaces are abrupt, with no interlayer. A stack has a gap if r²SCAN gives it over 0.3 eV at its one k-point. The others are averaged in, and the barriers are unsound if they are the majority. The optical permittivity is from r²SCAN in VASP.", "check_against_measurements": {"summary": "Barriers for holes were compared with 18 photoemission values from three groups, mostly of simple oxides on GaN. A change of insulator within one group's values was 0.63 eV off, against 1.03 eV for predicting no change, but among the metal oxides alone it was hardly better than predicting no change. Barriers for electrons failed the same check (1.6 eV off, no better than no change), and oxynitrides, the interface's own dipole and the other properties are unchecked.", "properties": {"barrier for holes": {"bar": "missed, with an error in a change of 0.63 eV, where 0.5 was allowed and predicting no change gives 1.03", "least_change_taken_as_resolved": "0.65 eV"}}, "failed": {"barrier for electrons": "an error in a change of 1.63 eV, against a bar of 0.50 and 1.60 for predicting no change"}}, "known_limit": "Against 12 measured cases on GaN and SiC, ten of this method's conduction edges were within about 0.8 eV, as often high as low. MgO's was about 3 eV too low, and that of an oxide of Al and Ti 1.5 eV too high. So a change in the barrier for electrons between insulators was no better than predicting none.", "caveats": ["By our own rule, a cell is partly crystallised if its cations' strongest Bragg peak is over half a perfect crystal's. Glassy ones have 0.15 to 0.4 of it, and some lie between.", "The hybrid's gaps of these glasses can miss those of real films by about 2 eV either way. Silica's is 9.9 eV against a measured 8.9 (Afanas'ev and Stesmans, 2000), and MgO's barriers on GaN are 2.3 eV for holes and 0.1 for electrons, against a measured 1.2 and 2.8 (Supardan and colleagues, 2019)."], "percent_of_stacks_with_a_gap": 100.0, "channel_gap_ev": 3.137, "values": {"electron_barrier_ev": 0.395, "hole_barrier_ev": 2.357, "insulator_gap_ev": 5.889, "density_g_cm3": 4.274, "optical_permittivity": 3.422}, "standard_errors_of_sampling": {"electron_barrier_ev": 0.145, "hole_barrier_ev": 0.225, "insulator_gap_ev": 0.212, "density_g_cm3": 0.039, "optical_permittivity": 0.039}, "partly_crystallised_but_counted_with_the_rest": {"stacks": "0 of 10", "cells_of_the_glass": "0 of 6"}, "definitions": "The barrier for holes is the channel's valence edge less the insulator's, and that for electrons is the insulator's conduction edge less the channel's. By our own rule, the glass's valence edge passes over one filled level for every 20 anions, which in oxides usually puts it 0.2 to 0.7 eV under the highest, and with nitrogen can put it further. Its conduction edge passes over up to as many empty levels that are spread over fewer than ten atoms.", "run_times": ["r²SCAN and HSE06 on the channel's crystal in our DFT code (8 atoms): 8 s on 16 vCPUs (Intel Xeon).", "melt, quench and vibrations of the glass with PET-MAD, 6 runs (100 atoms): 1,839 to 3,179 s each on 4 vCPUs (AMD EPYC).", "r²SCAN relaxation of the glass in our DFT code, 6 runs (100 atoms): 161 to 1,033 s each on 16 vCPUs (AMD EPYC, Intel Xeon).", "levels of the glass in our DFT code, once with HSE06 and twice with dielectric-dependent PBE0, 6 runs (100 atoms): 462 to 707 s each on 16 vCPUs (AMD EPYC, Intel Xeon).", "melt and quench of the insulator on the channel with PET-MAD, 10 runs (270 atoms): 607 to 2,764 s each on 16 vCPUs (AMD EPYC, Intel Xeon).", "r²SCAN relaxation of the stack in our DFT code, 10 runs (366 atoms): 213 to 989 s each on 16 vCPUs (AMD EPYC, Intel Xeon)."]}